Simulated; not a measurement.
{"formula": "Sr3FeTiO7", "space_group": "I4mm", "property": "optical response and colour of a metal", "method": {"name": "r²SCAN+U (U = 2.5 eV on Fe and 1.4 eV on Ti)", "program": "dft", "known_error": "In our tests on 21 metals, its reflectance near 633 nm missed the measured one by 4 percentage points in the median, but by 19 to 28 in copper, TiN and AuAl₂, and in an earlier test by 38 in VN."}, "notes": ["The spectrum is that of independent particles, without local fields or spin–orbit coupling. The free electrons' damping isn't calculated, but taken as 0.1 eV. The transitions between bands are smeared by 0.1 eV, and their lifetimes, which would smooth peaks and dips, are left out.", "A reflectance is a flat surface's at normal incidence, and the colour is that of its mirror reflection in daylight. They and ε are means over polarisations. The film is free-standing and has that mean ε, and the sunlight is AM1.5G. The sphere is far smaller than the wavelength, and a value for a range is a mean over photon energy.", "These are the figures of the magnetic order that is given, and can change much with that order. The plasma energy and colour can be far off if the moments are false.", "The lowest plasmon is taken as the first energy at which ε₁ rises through zero with an ε₂ under 2, or under 5 if that zero is sharp. The strongest peak of energy loss can lie far higher.", "The remaining notes are on the crystal's structure and ground state.", "r²SCAN+U can choose the wrong magnetic order, or give one to a crystal that really has none."], "caution": "The crystal's structure or ground state is in some doubt; see the notes after the results.", "values": {"unscreened_plasma_energy_of_free_electrons_eV": 1.83, "least_unscreened_plasma_energy_over_polarisations_eV": 0.33, "polarisation_of_plasmon_and_onset": "across c", "lowest_plasmon_eV": 1.06, "interband_onset_eV": null, "width_of_clear_window_above_plasmon_eV": 0.0, "reflectance_percent": {"450 nm": 21, "550 nm": 19, "633 nm": 16, "650 nm": 15}, "permittivity_at_633_nm": {"ε1": 5.0, "ε2": 1.5}, "interband_ε2": {"0.5 eV": 1.9, "0.75 eV": 1.0, "1 eV": 0.92, "1.25 eV": 0.65, "1.5 eV": 1.4, "2 eV": 1.4, "3 eV": 3.8, "5 eV": 3.2}, "colour_CIELAB": {"L*": 49, "a*": -1, "b*": -6, "C*": 6}, "sunlight_absorbed_by_an_opaque_piece_percent": 79, "daylight_through_a_10_nm_film_percent": 79, "width_of_hyperbolic_range_eV": 0.52, "absorption_of_a_small_sphere_in_water_um2_per_um3": {"400 to 700 nm": 6.4, "700 to 1350 nm": 5.0}, "mean_interband_ε2_from_800_to_2500_nm": 1.1}, "structure": {"cell": {"a": 3.891, "c": 20.156}, "sites": [["Sr", "2a", 0, 0, 0], ["Sr", "2a", 0, 0, 0.179], ["Sr", "2a", 0, 0, 0.3668], ["Fe", "2a", 0, 0, 0.5847], ["Ti", "2a", 0, 0, 0.7791], ["O", "2a", 0, 0, 0.4894], ["O", "2a", 0, 0, 0.68], ["O", "2a", 0, 0, 0.8756], ["O", "4b", 0, 0.5, 0.0857], ["O", "4b", 0, 0.5, 0.2777]], "relaxed_in": "r²SCAN+U (U = 2.5 eV on Fe and 1.4 eV on Ti)", "starting_structure": "a calculated one, made by putting other elements into a structure from the Materials Project or the Crystallography Open Database and relaxing it with the learned potential PET-OMat"}, "ground_state": {"method": "r²SCAN+U", "program": "dft", "energy_above_hull_meV_per_atom": 5, "magnetic_order": "ferromagnetic", "kind_of_order_is_decided_in_this_method": false}, "notes_on_the_results": {"notes": ["The free electrons' plasma energy is 1.83 eV (2.2 across c and 0.3 along c). The plasmon is given for light polarised across c, where the crystal conducts best. With the transitions between bands, the lowest plasmon lies at 1.06 eV, where that polarisation's ε₁ rises through zero and ε₂, with the free electrons' part, is 1.5. By axis, the lowest plasmons are: 1.06 eV across c and none under 8 eV along c.", "Up to 8 eV, the mean ε₂ of the transitions between bands has local peaks of 4.5 at 3.2 eV, 4.3 at 4.5 eV and 3.5 at 6.2 eV. For light polarised across c, the ε₂ of the transitions between bands is already over 1 at 0.3 eV, the lowest energy that is looked at, so no onset is given. But it falls under 1 higher up. Counting only energies below 5 eV, it stays there longest from 1.09 eV, and that stretch ends at 2.31 eV. It is over 1 at the plasmon, so no clear window, in which it would stay under 1, opens there.", "At 633 nm, by axis, ε is 4.2 + 0.57i across c and 6.6 + 3.2i along c. Depending on the polarisation, it reflects 12% across c and 23% along c, a contrast of 11 points.", "Between 0.5 and 5 eV, a small sphere of it in water absorbs with its most prominent peak at 0.79 eV, where its cross-section for each volume is 21 μm² per μm³ and ε is −3.1 + 2.6i for the polarisation that absorbs most. By 5 eV that cross-section has risen further, to 37. The sphere's plasmon needs ε₁ near −3.5 and a small ε₂.", "From 0.3 eV, the lowest energy that is looked at, to 0.82 eV the crystal is hyperbolic: ε₁ is negative for one polarisation and positive for another, and in both larger in size than ε₂. The loss matters least at 0.52 eV, where ε is −14 + 6.0i across c and 6.4 + 0.11i along c. Its upper end is set by the negative ε₁, and just beyond it ε is −2.3 + 2.5i across c.", "The remaining notes are on the crystal's structure and ground state.", "The magnetic order is undecided, since the lowest states are too close to rank with confidence.", "The Fe ions lie on a symmetry axis and, by a rough count from the net moment, may have their d level partly filled, and no run started from a Jahn–Teller distortion that alternates from ion to ion. So r²SCAN+U could have missed a gap that needs such a distortion, or an order of the orbitals or charges.", "The crystal comes out as a metal with its U, which suits insulators: a U favours moments, and an order of charges or orbitals that would open a gap can be missed."]}, "run_times": {"this_property": ["r²SCAN+U single point with independent-particle optics (12 atoms, 1,600 k-points, 74 empty bands, spin-polarised): 28 min on 16 vCPUs (AMD EPYC)."]}}